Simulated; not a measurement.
{"formula": "Li2AgZrF8", "space_group": "I-4", "property": "band gap", "method": {"name": "HSE06, without phonons or spin–orbit coupling", "program": "dft", "known_error": "We have no test on such magnets, and in our tests on 44 magnetic insulators of 3d metals HSE06 missed the measured gap by 0.7 eV on average."}, "notes": ["The least direct gap is taken within one spin.", "HSE06's band edges were sought on its k-mesh, at points where the ground state's bands lie at or near their edges, and where its own levels pointed to a narrower gap. So a place that symmetry doesn't fix is usually taken from those bands, and is only rough.", "Coordinates of k are in the reciprocal axes of the conventional cell.", "The remaining notes are on the crystal's structure and ground state.", "r²SCAN can choose the wrong magnetic order, or give one to a crystal that really has none."], "caution": "The crystal's structure or ground state is in some doubt; see the notes after the results.", "values": {"band_gap_eV": 2.67, "gap_type": "indirect", "valence_top_at": "near k = (0.04, 0.33, 0)", "conduction_bottom_at": "Γ", "least_direct_gap_eV": 2.7, "least_direct_gap_at": "near k = (0.19, 0.03, 0)", "sizes_of_the_largest_moments_within_atomic_spheres_μB": {"Ag": 0.68}}, "structure": {"cell": {"a": 5.113, "c": 10.483}, "sites": [["Li", "2a", 0, 0, 0], ["Li", "2c", 0, 0.5, 0.25], ["Ag", "2b", 0, 0, 0.5], ["Zr", "2d", 0, 0.5, 0.75], ["F", "8g", 0.1585, 0.2967, 0.9196], ["F", "8g", 0.2053, 0.7678, 0.3169]], "relaxed_in": "r²SCAN", "starting_structure": "a calculated one from the Open Quantum Materials Database"}, "ground_state": {"method": "r²SCAN", "program": "dft", "energy_above_hull_meV_per_atom": 42, "band_gap_eV": 0.87, "magnetic_order": "ferromagnetic", "kind_of_order_is_decided_in_this_method": false}, "notes_on_the_results": {"notes": ["Both edges belong to the minority spin.", "The remaining notes are on the crystal's structure and ground state.", "The magnetic order is undecided, since the lowest states are too close to rank with confidence."]}, "run_times": {"this_property": ["HSE06 single point with band energies (12 atoms, 4×4×4 k-mesh, bands at 2 k-points, spin-polarised): 20 s on 16 vCPUs (AMD EPYC)."]}}